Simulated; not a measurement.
{"formula": "Ti2GaN", "space_group": "P6_3/mmc", "property": "relaxed structure and ground state", "method": {"name": "B3LYP", "program": "dft", "in_general": "The crystal is relaxed with density functional theory in a plane-wave PAW code, using B3LYP, a hybrid functional that was fitted to molecules, with a fifth of exact exchange, with spin. DFT starts from a learned potential's guess (PET-MAD or PET-OMat) where that lies near the starting structure, and from the starting structure too where the guess goes far. A few collinear magnetic orders are tried wherever a moment survives, and the relaxation keeps the starting symmetry unless such an order lowers it. All this is at 0 K, for perfectly ordered crystals, without zero-point energy, spin–orbit coupling, a Hubbard U or long-range dispersion forces. Here r²SCAN relaxes each crystal first and searches its magnetic orders. B3LYP then relaxes it again on a coarser k-mesh, and its energy is corrected to the usual mesh by the change that r²SCAN shows between the two. In HSE06, where we tested it, that leaves an error of about 2 meV per atom in an insulator, and up to 20 in a metal. Where both functionals give a crystal no moments and a gap of over 0.15 eV, and r²SCAN shows that the coarser mesh displaces its structure, that is corrected in the same way."}, "notes": ["B3LYP began from r²SCAN's result, and ran on a coarser k-mesh. Its energy is corrected to the usual mesh by the change that r²SCAN shows between the two, which in a metal leaves it uncertain by 5 to 20 meV per atom."], "structure": {"cell": {"a": 3.018, "c": 13.327}, "sites": [["Ti", "4f", "1/3", "2/3", 0.5863], ["Ga", "2c", "1/3", "2/3", 0.25], ["N", "2a", 0, 0, 0]], "relaxed_in": "B3LYP", "starting_structure": "a calculated one from the Materials Project", "before_relaxation": {"space_group": "P6_3/mmc", "cell": {"a": 3.001, "c": 13.27}, "sites": [["Ti", "4f", "1/3", "2/3", 0.5872], ["Ga", "2c", "1/3", "2/3", 0.25], ["N", "2a", 0, 0, 0]]}}, "values": {"volume_Å3_per_atom": 13.14, "density_g_per_cm3": 5.67, "band_gap_eV": 0.0, "magnetic_order": "none"}, "notes_on_the_results": {"notes": ["Relaxed Ti₂GaN: space group P6_3/mmc, 8 atoms in the primitive cell, 13.14 Å³ per atom, 5.67 g/cm³", "Neighbours: Ti has 3 N at 2.09 Å, 3 Ga at 2.79 Å and 9 Ti (3 at 2.89 and 6 at 3.02 Å). Ga has 6 Ti at 2.79 Å and 6 Ga at 3.02 Å [anticuboctahedron]. N has 6 Ti at 2.09 Å [NTi₆ octahedron].", "Formation energy: −1.214 eV per atom, from hcp Ti (space group P6_3/mmc), α-Ga (space group Cmce) and N₂ molecules.", "Magnetism: no moments. No lower state with moments came from a search in r²SCAN, or from a start with high spins in B3LYP.", "r²SCAN had relaxed the crystal to 12.89 Å³ per atom.", "Band gap (B3LYP): none, so it is a metal."]}, "run_times": {"this_calculation": ["r²SCAN single point, 7 runs (8 atoms): from 4 s (432 k-points, light settings) to 12 s (1,156 k-points) on 4 vCPUs (AMD EPYC), summing to 51 s.", "r²SCAN relaxation (8 atoms, 432 k-points, 6 steps): 6 s on 4 vCPUs (AMD EPYC).", "r²SCAN relaxation (8 atoms, 1,156 k-points, 4 steps): 7 s on 16 vCPUs (AMD EPYC).", "B3LYP single point, 4 runs (8 atoms, 162 k-points): from 22 s to 2.1 min (spin-polarised) on 16 vCPUs, summing to 4.4 min.", "PBEsol+U single point (8 atoms, 50 k-points, spin-polarised): 3 s on 4 vCPUs (AMD EPYC).", "PBEsol+U search for the lowest filling of the orbitals (8 atoms, 50 k-points, spin-polarised, light settings): 12 s on 4 vCPUs (AMD EPYC).", "PBEsol+U single point (8 atoms, 50 k-points, spin-polarised): 4 s on 4 vCPUs (AMD EPYC).", "B3LYP relaxation (8 atoms, 162 k-points, 5 steps): 78 s on 16 vCPUs (AMD EPYC).", "Together these used 99 vCPU-minutes."]}}